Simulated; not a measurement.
{"formula": "PdTe2", "space_group": "P-3m1", "property": "thermal expansion", "method": {"name": "the quasi-harmonic approximation to first order (Grüneisen's relation), by finite displacements in r²SCAN+rVV10", "program": "The DFT code for the forces and stresses, with our own scripts for the phonons and their sums", "known_error": "In our test of r²SCAN+rVV10 on four simple layered crystals, none of them a halide, a metal or a magnet, the mean coefficient was up to 15% from the measured one, and an axis's up to a third."}, "notes": ["The modes and the stiffness are kept as at 0 K, so above 300 K a real crystal's coefficient usually rises further than these do.", "The full quasi-harmonic approximation, which lets the crystal soften as it swells, is no surer than the first order. Here the full approximation takes each frequency as a straight line in the strain. In our test on seven cubic crystals, a fifth to a third of its rise over the first-order value came from that simplification.", "The listed modes are at the volume of 0 K, and their Grüneisen parameters are for pressure from all sides. A single mode's is less sure than a group's, above all at a low frequency.", "In a metal the axes are much less sure than their mean.", "Left out are defects, melting and other changes of phase, and any anharmonicity beyond the modes' shift with strain.", "A mean coefficient is over the directions, and at one temperature unless a range is named. The bulk moduli are Reuss's bound. Those at 0 and 300 K are the static lattice's at those temperatures' volumes, so they have only the softening that comes from swelling. The modes are grouped by frequency, and their Grüneisen parameters are weighted by heat capacity. Those, the thermal pressures and any compliances are at the volume of 0 K with zero-point motion, and the mean coefficient is the thermal pressure over three times the modulus there.", "Wavevectors q are in the reciprocal axes of the conventional cell.", "The values leave out spin–orbit coupling."], "caution": "Some of these results are doubtful; see the notes after them.", "values": {"mean_linear_expansion_at_300_K_1e-6_per_K": 12.8, "expansion_by_axis_at_300_K_1e-6_per_K": {"a": 9.9, "b": 9.9, "c": 18.6}, "thermal_pressure_by_axis_at_300_K_MPa_per_K": {"a": 2.5, "b": 2.5, "c": 2.1}, "compliances_at_0_K_per_TPa": {"S11 + S12": 7.79, "S13": -4.44, "S33": 18.9}, "mean_linear_expansion_by_temperature_1e-6_per_K": {"100 K": 10.8, "200 K": 12.4, "300 K": 12.8, "400 K": 12.9, "500 K": 13.0, "700 K": 13.1, "1000 K": null, "1300 K": null}, "mean_linear_expansion_from_300_to_1000_K_1e-6_per_K": null, "fully_quasi_harmonic_expansion_at_300_K_1e-6_per_K": 14.5, "electrons_part_of_expansion_1e-6_per_K": 0.1, "mean_gruneisen_parameter_at_300_K": 1.38, "mean_frequency_by_third_of_the_modes_cm-1": {"lowest": 67, "middle": 112, "highest": 171}, "gruneisen_parameter_by_third_of_the_modes": {"lowest": 2.1, "middle": 1.1, "highest": 0.9}, "part_of_mean_expansion_by_third_of_the_modes_1e-6_per_K": {"lowest": 6.6, "middle": 3.5, "highest": 2.6}, "thermal_pressure_at_300_K_MPa_per_K": 2.3, "zero_point_swelling_percent_of_volume": 0.28, "volume_at_300_K_Å3_per_atom": 24.75, "density_at_300_K_g_per_cm3": 8.09, "static_bulk_modulus_GPa": 61, "bulk_modulus_at_0_K_GPa": 60, "bulk_modulus_at_300_K_GPa": 55, "heat_capacity_at_constant_pressure_at_300_K_J_per_K_mol_atoms": 24.9, "specific_heat_at_300_K_J_per_g_K": 0.207, "electrons_part_of_heat_capacity_J_per_K_mol_atoms": 0.3, "calculated_wavevectors": [{"at": "Γ", "modes_as_cm-1_and_gruneisen_parameter": [[70, 0.0], [70, 0.0], [128, 1.2], [173, 0.49], [180, 0.84], [180, 0.84]]}, {"at": "q = (0, 0, 1/4)", "modes_as_cm-1_and_gruneisen_parameter": [[27, 6.5], [27, 6.5], [46, 5.3], [93, 0.8], [93, 0.8], [128, 1.5], [170, 0.62], [180, 0.74], [180, 0.74]]}, {"at": "A", "modes_as_cm-1_and_gruneisen_parameter": [[40, 6.8], [40, 6.8], [67, 6.3], [104, 0.7], [104, 0.7], [128, 0.6], [172, 0.73], [180, 0.88], [180, 0.88]]}, {"at": "q = (1/4, 0, 0)", "modes_as_cm-1_and_gruneisen_parameter": [[48, 3.6], [50, 1.4], [82, 2.1], [97, 1.3], [113, 1.0], [132, 1.4], [167, 0.8], [176, 0.87], [178, 0.9]]}, {"at": "q = (1/4, 0, 1/4)", "modes_as_cm-1_and_gruneisen_parameter": [[55, 3.6], [58, 3.3], [80, 2.4], [106, 0.7], [114, 1.1], [131, 1.3], [167, 0.8], [175, 0.9], [180, 0.92]]}, {"at": "q = (1/4, 0, 1/2)", "modes_as_cm-1_and_gruneisen_parameter": [[51, 3.0], [54, 5.1], [66, 0.8], [94, 0.9], [104, 1.4], [125, 1.3], [164, 0.7], [176, 0.85], [177, 0.88]]}, {"at": "q = (0, 1/4, 1/4)", "modes_as_cm-1_and_gruneisen_parameter": [[41, 2.4], [42, 0.9], [70, 2.8], [72, 0.4], [107, 0.9], [126, 1.1], [164, 0.7], [175, 0.86], [177, 0.77]]}, {"at": "M", "modes_as_cm-1_and_gruneisen_parameter": [[77, 2.2], [82, 2.6], [85, 3.4], [101, 0.9], [102, 0.1], [132, 1.0], [163, 0.9], [170, 0.93], [176, 1.0]]}, {"at": "q = (1/2, 0, 1/4)", "modes_as_cm-1_and_gruneisen_parameter": [[68, 1.1], [72, 2.0], [89, 1.8], [91, 1.4], [110, 0.8], [137, 1.4], [166, 0.9], [172, 0.91], [176, 0.96]]}, {"at": "L", "modes_as_cm-1_and_gruneisen_parameter": [[60, 0.2], [63, 0.4], [67, 1.3], [90, 1.7], [121, 1.2], [134, 1.2], [163, 1.1], [174, 0.77], [175, 0.92]]}, {"at": "q = (1/4, 1/4, 0)", "modes_as_cm-1_and_gruneisen_parameter": [[67, 1.3], [82, 2.1], [83, 3.2], [99, 0.7], [99, 0.3], [131, 1.3], [160, 0.8], [169, 1.0], [172, 0.95]]}, {"at": "q = (1/4, 1/4, 1/4)", "modes_as_cm-1_and_gruneisen_parameter": [[70, 2.4], [79, 0.9], [92, 1.1], [101, 1.6], [107, 1.1], [130, 1.2], [164, 0.9], [170, 1.03], [175, 0.95]]}, {"at": "q = (1/4, 1/4, 1/2)", "modes_as_cm-1_and_gruneisen_parameter": [[72, 2.0], [86, 1.0], [87, 0.6], [105, 1.9], [110, 0.7], [134, 1.5], [164, 0.9], [171, 0.95], [176, 0.99]]}]}, "measured": ["The measured bulk modulus is 62.9 GPa, at room temperature, by x-ray diffraction under pressure, on a powder (Furue et al., arXiv:2108.05304, 2021).", "Measured: bulk modulus 102 GPa (trigonal CdI2 type, high-pressure X-ray diffraction).", "Measured: density 8.33 g/cm³ (Cd(OH)2 (C6) type, single crystal, pycnometry).", "Measured: density 8.3 g/cm³ (Cd(OH)2 (C6) type, single crystal, X-ray density).", "Measured: heat capacity 76.74 J/(mol K) (300.74 K).", "Measured: heat capacity 76.6 J/(mol K) (merenskyite, 298.15 K).", "Measured: heat capacity 18.31 cal/(mol K) (298 K).", "Measured: linear thermal expansion coefficient 30 10⁻⁶/K (Cd(OH)2 (C6) type, along c, 293 to 557 K, high-temperature X-ray diffraction).", "Measured: linear thermal expansion coefficient 12 10⁻⁶/K (Cd(OH)2 (C6) type, along a, 293 to 847 K, high-temperature X-ray diffraction).", "Measured: volume 23.90 Å³/atom (113 K, diffraction)."], "structure": {"cell": {"a": 4.052, "c": 5.161}, "sites": [["Pd", "1a", 0, 0, 0], ["Te", "2d", "1/3", "2/3", 0.2658]], "relaxed_in": "r²SCAN+rVV10", "starting_structure": "a measured one from the Crystallography Open Database"}, "ground_state": {"method": "r²SCAN+rVV10", "program": "dft", "energy_above_hull_meV_per_atom": 0, "magnetic_order": "none"}, "notes_on_the_results": {"notes": ["The phonons are frozen waves at the 13 distinct wavevectors of a superlattice 16.2 Å across, in supercells of up to 12 atoms, with the crystal pulled and pushed by up to 0.8%. The modes that bend and part the layers lie in a small part of the zone, so our own scripts interpolate the force constants to a dense mesh, leaving out the long-range field of any polar mode. A superlattice 8.1 Å across was passed over, since some of its modes change too steeply with strain.", "As a check, a set that samples the zone more coarsely (the 6 distinct wavevectors of a superlattice 12.2 Å across, in supercells of up to 18 atoms) gives a mean coefficient of 13.1 × 10⁻⁶/K and a mean Grüneisen parameter of 1.42. Along an axis the two sets' coefficients differ by up to 0.5 × 10⁻⁶/K.", "By 1000 K its length along an axis has changed by over 1.7%, beyond which this first-order theory isn't trusted. At face value, and if the crystal stays solid, its mean coefficients in 10⁻⁶/K are 13.2 at 1000 K, 13.3 at 1300 K and an average of 13.1 from 300 to 1000 K, none of which is counted as a result.", "In the coarser set of wavevectors, the Grüneisen parameters of the groups of modes differ by up to 0.19, and their mean frequencies by up to 1%.", "Modes with a negative Grüneisen parameter cancel under 1% of what the rest adds to the mean coefficient. In the coarser set that share is 0%.", "In DFT the crystal has no imaginary mode at the wavevectors that were calculated for these numbers, at the volume that it has at rest. The electrons are smeared by 0.25 eV, which can hide an instability that comes from states near the Fermi level. The crystal is stable throughout the zone in the learned potentials PET-OMAD, PET-MAD and PET-OMat, on structures that the potentials relaxed and DFT didn't.", "A separate calculation of its harmonic spectrum, by frozen waves, found no imaginary mode at its own wavevectors."]}, "run_times": {"this_property": ["The learned potential PET-OMAD, relaxation, and quasi-harmonic phonons in supercells (3-atom unit cell): 38 s on 4 vCPUs (AMD EPYC).", "The learned potential PET-MAD, relaxation, and quasi-harmonic phonons in supercells (3-atom unit cell): 48 s on 4 vCPUs (AMD EPYC).", "The learned potential PET-OMat, relaxation, and quasi-harmonic phonons in supercells (3-atom unit cell): 39 s on 4 vCPUs (AMD EPYC).", "r²SCAN+rVV10 single point, 72 runs: from 13 s (3 atoms, 2,112 k-points) to 55 s (6 atoms, 200 k-points) on 4 vCPUs (AMD EPYC), summing to 34 min.", "r²SCAN+rVV10 single point, 160 runs: from 11 s (9 atoms, 120 k-points) to 70 s (18 atoms, 72 k-points, 546 eV cutoff) on 16 vCPUs, summing to 54 min.", "Together these used 17 vCPU-hours."]}}